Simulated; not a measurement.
{"formula": "Ti4RhN2", "space_group": "Cmcm", "property": "plasma frequency and Fermi velocity", "method": {"name": "r²SCAN", "program": "The DFT code and BoltzTraP2 26.3.1", "known_error": "In our tests on 28 metals, its plasma frequencies missed the measured ones by 13% in the median and were mostly too high, most of all in the magnets Fe and FeSn, at 1.7 and 2.6 times the measured."}, "notes": ["BoltzTraP2 interpolated the bands from 3872 irreducible k-points. The sums over the Fermi surface are at 300 K, without spin–orbit coupling. The plasma frequency is Drude's, unscreened. All electrons are taken to have one mean free path λ, which isn't calculated. Correlations that make electrons heavier are left out."], "values": {"plasma_frequency_eV": 3.13, "rms_fermi_velocity_1e5_m_per_s": 3.36, "resistivity_times_mean_free_path_1e-16_ohm_m2": 17.6, "lowest_plasma_frequency_eV": 2.09, "highest_plasma_frequency_eV": 3.74, "resistivity_times_mean_free_path_along_best_axis_1e-16_ohm_m2": 12.9, "resistivity_times_mean_free_path_along_worst_axis_1e-16_ohm_m2": 38.3}, "structure": {"cell": {"a": 3.017, "b": 10.379, "c": 10.971}, "sites": [["Ti", "4a", 0, 0, 0], ["Ti", "4c", 0, 0.4176, 0.25], ["Ti", "8f", 0, 0.2632, 0.6054], ["Rh", "4c", 0, 0.1072, 0.25], ["N", "8f", 0, 0.3662, 0.0589]], "relaxed_in": "r²SCAN", "starting_structure": "a calculated one from the Alexandria database"}, "ground_state": {"method": "r²SCAN", "program": "dft", "energy_above_hull_meV_per_atom": 31, "magnetic_order": "none"}, "notes_on_the_results": {"notes": ["The plasma frequency is 3.74 eV along a, 3.33 along b and 2.09 along c, with a root mean square of 3.13. On their own k-mesh, these sums have 0.41 states per eV and atom at the Fermi level.", "The resistivity times λ is 12.9 × 10⁻¹⁶ Ω m² along a, 14.9 along b and 38.3 along c, with a harmonic mean of 17.6."]}, "run_times": {"this_property": ["r²SCAN single point with band energies, 11 runs (14 atoms, 324 k-points): from 12 s (bands at 96 k-points) to 46 s (bands at 1,291 k-points) on 16 vCPUs, summing to 5.4 min.", "BoltzTraP2, band interpolation and Boltzmann transport, 4 runs (14 atoms, 6 bands): from 3 s (96 irreducible k-points) to 12 s (1,460 irreducible k-points) on 4 vCPUs (AMD EPYC), summing to 24 s.", "BoltzTraP2, band interpolation and Boltzmann transport (14 atoms, 6 bands, 3,872 irreducible k-points): 43 s on 32 vCPUs (Intel Xeon).", "Together these used 1.8 vCPU-hours."]}}